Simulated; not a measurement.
{"formula": "Bi2O2Se", "space_group": "I4/mmm", "property": "the band gap in LAK, TASK, mTASK or HLE17, semilocal stand-ins for a hybrid", "method": {"name": "a meta-GGA made for gaps, starting from the crystal as relaxed in r²SCAN", "program": "VASP 6.6.1", "settings": {"functional": "TASK"}, "run_in": "TASK", "in_general": "Each meta-GGA is self-consistent on the ground state's structure and magnetic order, without spin–orbit coupling. In our tests against measured gaps, mean errors for s–p semiconductors and wide-gap insulators were: TASK +0.1 and −0.5 eV, mTASK +0.4 and +0.5, LAK −0.2 and −2.4, HLE17 −0.3 and −1.7, and r²SCAN −0.6 and −2.5. All were low for oxides with empty d shells, and TASK averaged −0.7 in oxides and fluorides. VASP gives the levels, and our own scripts find the band edges. Any check in GPAW calls Libxc through a wrapper of our own for LAK and HLE17, and makes some of its PAW files afresh.", "caveats": ["With Tl, Pb or Bi, TASK's gaps lay 0.9 eV over the measured ones on average in our 15 tests, partly for want of spin–orbit coupling."]}, "notes": ["With Tl, Pb or Bi, TASK's gaps lay 0.9 eV over the measured ones on average in our 15 tests, partly for want of spin–orbit coupling."], "values": {"band_gap_in_TASK_in_eV": 1.4, "excess_of_the_least_direct_gap_over_the_band_gap_in_TASK_in_eV": 0.94}, "structure": {"cell": {"a": 3.893, "c": 12.287}, "sites": [["Bi", "4e", 0, 0, 0.3524], ["O", "4d", 0, 0.5, 0.25], ["Se", "2a", 0, 0, 0]], "relaxed_in": "r²SCAN", "starting_structure": "a calculated one from the Materials Project"}, "notes_on_the_results": {"notes": ["Band gap in TASK, by VASP, on the structure that r²SCAN gave: 1.40 eV, indirect, from the zone-boundary point k = (0.5, 0, 0.5) to Γ. The least direct gap is 2.34 eV, at Γ. Here k is in the reciprocal axes of the conventional cell.", "Band gap in r²SCAN itself, by our DFT code in the ground state: 0.84 eV, indirect, from the zone-boundary point k = (0.5, 0, 0.5) to Γ."]}, "run_times": {"this_calculation": ["VASP, TASK ground state and band-edge search (5 atoms, 243 k-points): 59 s on 16 vCPUs (AMD EPYC)."]}}